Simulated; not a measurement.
{"material": "amorphous SrTiO₃", "defect": "Zr in place of Ti", "method": "These results are calculated by density functional theory, in the hybrid HSE06 unless a key names another functional. The film is modelled by 6 periodic cells, with no surface, which were chosen from 8 for a low energy and a wide gap. First the learned potential PET-MAD-S 1.6 quenched them from the melt at about 60 K/ps, with springs to keep hot anions from pairing. r²SCAN then aged each by keeping whichever of over 100 local disturbances lowered it, and r²SCAN+rVV10 relaxed it to zero stress. Plain r²SCAN then relaxed its atoms once more. Each site is a random Ti atom of a cell. The film only relaxes about the defect, and isn't melted or annealed with it, so an impurity that was there during growth may be bonded otherwise. Our plane-wave PAW DFT code relaxed each charge at fixed volume and spin, first in r²SCAN (500 eV) from distorted starts and from the neighbouring charges' structures, and then in HSE06 (450 eV) from the best of those, at Γ. Spin–orbit coupling and zero-point motion are left out. Charged cells have Kumagai and Oba's correction, and vertical levels that of Gake et al., both in our own code, with the film's dielectric constants from perturbation theory in r²SCAN, at Γ in one to three of its cells.", "known_error": "In our tests, mostly on vacancies, H and main-group guests in oxides and nitrides, a site's thermodynamic level in HSE06 moved by 0.05 eV in VASP at the same structures (root mean square), by 0.2 in a cell four times as large, and by 0.2 with 60% more starts, which moved a mean of six sites by 0.1. Most hardly moved, and a few by 1 eV or more. Those starts moved HSE06's vertical levels by 0.4 eV, and formation energies in both HSE06 and r²SCAN by 0.2, apart from two sites in Si₃N₄. Where we compared them, HSE06's gaps of such cells lay from about 1.5 eV under measured ones (SiO₂ and AlN) to about 1 over (Nb₂O₅), so whether a level near an edge is in a real film's gap isn't settled.", "check_against_measurements": "In HSE06, eleven vertical levels in amorphous oxides were 0.9 eV from measured absorption, photoemission and detrapping energies (root mean square), which misses our bar of 0.6, though an absorption also has the attraction that these leave out. The error in a change was 1.2 eV, against 2.1 for predicting none. HSE06's thermodynamic levels in two silicate glasses failed against redox potentials in melts: under 80% of pairs were in order, and changes were worse than predicting none. A melt compensates each charge and these cells don't, and the errors follow the defect's charge, by about 1 eV for each unit.", "definitions": "A level is the Fermi level at which two relaxed charges are equal in energy, whatever barrier lies between them. A vertical level keeps the atoms of its first charge, and has no attraction between electron and hole. Each method's edges are its own highest filled and lowest empty levels of the same cell with nothing added. They can be tail states, and they and the film's own traps can lie on the miscoordinated atoms that a fast quench leaves. U is the level at which a charge gains an electron less that at which it loses one. It is given only at sites where every carrier is on or beside the defect, and the spin on the Zr changes in both steps with no bond between anions made or broken, so its mean needn't be the difference of the mean levels. A carrier counts as spread if under about half of it lies in a sphere of 15 atoms' volume. So small a cell can't hold a shallow, hydrogen-like state. A state with no unpaired electron is spin-restricted. Each method has its own state of each charge, which is the lowest that it found, except that one with a spread carrier has to be 0.7 eV lower to count, and one with a carrier trapped elsewhere 0.5 eV. Charges that weren't tried can be lower, as the film itself can trap further carriers. A bond is any contact within 0.45 Å of the covalent radii's sum that no third atom bridges at over 80°. Formation energies have the Fermi level at the method's own valence edge, and exchange atoms with ω-Zr and ω-Ti. They leave out what the glass itself gained, where undoing the defect shows a gain. If the Zr held all the change, its formal valence would be the charge plus 4. An atom's spin or share is that in its Voronoi cell.", "charges_tried": ["+1", "0", "−1"], "site": "2 of 6", "place_angstrom": [8.43, 10.74, 2.06], "bonds_of_the_Ti_that_was_there_in_r2scan": "O at 1.80, O at 1.81, O at 1.95, O at 1.96, O at 1.99 Å", "the_host_cells_atoms_by_number_of_bonds_in_r2scan": {"O": {"3": 7, "4": 38, "5": 17, "6": 1}, "Sr": {"6": 3, "7": 11, "8": 7}, "Ti": {"5": 13, "6": 8}}, "structure_before_relaxing_made_from_the_r2scan_host": {"lattice_angstrom": [[11.534, 0.091, -0.098], [0.096, 11.229, 0.126], [-0.103, 0.135, 11.488]], "positions_angstrom": {"O1": [8.38, 7.95, 10.13], "O2": [4.61, 2.37, 6.83], "O3": [7.2, 2.28, 3.67], "O4": [6.76, 10.89, 2.74], "O5": [7.69, 5.24, 9.97], "O6": [11.36, -0.36, 6.58], "O7": [10.7, 9.31, 10.95], "O8": [5.67, 4.85, 3.62], "O9": [4.94, 5.02, 6.46], "O10": [11.54, 4.86, 2.62], "O11": [4.14, 9.87, 1.78], "O12": [8.51, 5.2, 7.33], "O13": [3.15, 4.48, 2.19], "O14": [4.56, 5.57, 9.33], "O15": [10.23, 6.51, 8.68], "O16": [1.41, 1.75, 7.36], "O17": [5.02, 7.64, 6.05], "O18": [3.76, 7.0, 0.78], "O19": [5.46, 4.65, 0.82], "O20": [0.33, 8.1, 3.6], "O21": [6.53, 7.17, 8.21], "O22": [9.81, 6.85, 0.97], "O23": [11.4, 7.83, 6.53], "O24": [1.62, 9.09, 1.48], "O25": [8.96, 10.91, 8.82], "O26": [3.19, 9.41, 5.49], "O27": [11.47, 4.99, 6.57], "O28": [7.62, 8.98, 4.73], "O29": [4.01, 6.8, 3.72], "O30": [1.6, 4.91, 4.54], "O31": [1.08, 2.58, 1.64], "O32": [8.16, 2.4, 9.45], "O33": [10.43, 3.26, 4.6], "O34": [7.47, 1.26, 6.22], "O35": [4.3, 1.91, 1.58], "O36": [8.81, 4.68, 2.22], "O37": [8.95, 0.12, 3.73], "O38": [-1.6, 1.86, 7.68], "O39": [2.69, 11.01, 11.24], "O40": [9.75, 9.31, 2.16], "O41": [7.08, 6.46, 5.16], "O42": [8.62, 1.1, 1.15], "O43": [3.93, 11.09, 7.53], "O44": [9.85, 6.05, 4.87], "O45": [2.6, 3.55, 10.88], "O46": [1.91, 8.58, 10.61], "O47": [6.22, 7.1, 2.01], "O48": [0.29, 2.51, 9.98], "O49": [0.62, 5.16, 0.01], "O50": [7.99, 9.84, 0.37], "O51": [10.23, 3.5, 0.21], "O52": [2.38, 2.31, 4.07], "O53": [5.19, 2.52, 10.67], "O54": [3.86, 8.23, 8.31], "O55": [6.14, 9.72, 6.91], "O56": [5.38, 0.42, 4.87], "O57": [0.51, 10.89, 3.69], "O58": [8.76, 8.02, 7.04], "O59": [0.46, 11.06, 9.52], "O60": [2.68, 6.05, 7.46], "O61": [5.0, 9.24, 10.86], "O62": [0.21, 11.08, 0.99], "O63": [6.3, 0.81, 8.45], "Sr64": [5.18, 9.21, 3.76], "Sr65": [6.05, 3.64, 8.62], "Sr66": [1.92, 0.25, 5.49], "Sr67": [8.41, 7.09, 3.1], "Sr68": [1.54, 6.69, 1.9], "Sr69": [2.83, 1.34, 9.32], "Sr70": [2.33, 0.44, 1.95], "Sr71": [2.2, 6.3, 9.93], "Sr72": [10.47, 1.81, 2.69], "Sr73": [7.65, 3.33, 0.41], "Sr74": [10.14, 9.52, 5.13], "Sr75": [10.64, 9.05, 8.55], "Sr76": [5.95, 6.85, 10.92], "Sr77": [9.91, 0.92, 10.69], "Sr78": [8.11, 4.1, 5.07], "Sr79": [2.45, 3.83, 6.55], "Sr80": [1.92, 7.34, 5.42], "Sr81": [4.8, 2.63, 3.85], "Sr82": [10.02, 4.0, 8.96], "Sr83": [5.58, 0.08, 0.41], "Sr84": [6.84, 9.65, 9.26], "Ti85": [10.31, 6.44, 6.81], "Ti86": [1.03, 10.15, 11.15], "Ti87": [4.27, 9.33, 6.96], "Ti88": [4.43, 6.47, 7.77], "Ti89": [-0.35, 4.73, 4.76], "Ti90": [0.15, 9.56, 2.52], "Ti91": [4.87, 5.97, 2.19], "Ti92": [7.12, 8.12, 6.22], "Ti93": [3.61, 8.89, 0.33], "Ti94": [4.18, 3.4, 11.87], "Ti95": [9.34, 8.48, 0.13], "Ti96": [5.41, 0.78, 6.79], "Ti97": [8.18, 6.44, 8.71], "Ti98": [11.46, 0.96, 7.76], "Ti99": [0.76, 3.48, 11.42], "Ti100": [7.25, 0.69, 4.36], "Ti101": [10.25, 5.04, 1.25], "Ti102": [8.2, 1.19, 8.06], "Ti103": [5.31, 6.03, 5.0], "Ti104": [1.8, 3.7, 3.04], "Zr105": [8.43, 10.74, 2.06]}}, "gap_in_hse06_ev": 5.0, "gap_in_r2scan_ev": 3.65, "levels": [{"charges": "+1/0", "above_valence_edge_in_hse06_ev": 0.95, "below_conduction_edge_in_hse06_ev": 4.05, "above_valence_edge_in_r2scan_ev": 0.21, "notes_on_hse06": ["Here a carrier lies mainly on the film's atoms beyond the defect's first neighbours at charge +1, in a trap that the film has anyway or that the defect made."]}, {"charges": "0/−1", "above_valence_edge_in_hse06_ev": 4.2, "below_conduction_edge_in_hse06_ev": 0.8, "above_valence_edge_in_r2scan_ev": 3.56, "notes_on_hse06": ["Here a carrier lies mainly on the film's atoms beyond the defect's first neighbours at charge −1, in a trap that the film has anyway or that the defect made."]}], "states_in_hse06": [{"charge": "+1", "unpaired_electrons": 1, "carriers": "some trapped elsewhere in the film", "lowest_of_the_charges_tried_at_fermi_levels": "below 0.95 eV", "formation_energy_in_r2scan_ev": -0.19, "correction_included_in_hse06_ev": 0.19, "bonds_of_the_added_Zr": "O at 1.94, O at 1.96, O at 2.07, O at 2.07, O at 2.09 Å", "atoms_with_most_spin": [{"atom": "O46", "spin": 0.85, "from_the_added_atom_angstrom": 6.5, "bonds": "Ti at 2.07, Ti at 2.19, Sr at 2.49 Å"}, {"atom": "O24", "spin": 0.14, "from_the_added_atom_angstrom": 5.1, "bonds": "Ti at 1.95, Ti at 2.01, Ti at 2.24, Sr at 2.42 Å"}], "other_minima": [{"uncorrected_energy_over_this_in_hse06_ev": 0.7, "unpaired_electrons": 1, "carriers": "on or beside the defect"}, {"uncorrected_energy_over_this_in_hse06_ev": 0.79, "unpaired_electrons": 1, "carriers": "on or beside the defect"}], "unpaired_electrons_tried_in_either_method": [1], "starts": {"HSE06": 4, "r²SCAN": 9}, "largest_force_ev_per_angstrom": 0.039, "relaxed_positions_of_atoms_that_moved_over_0.15_angstrom": {"O2": [4.42, 2.42, 7.32], "O4": [6.57, 11.04, 2.96], "O20": [0.65, 8.14, 3.6], "O24": [1.53, 8.89, 1.16], "O28": [7.63, 8.84, 4.57], "O34": [7.34, 1.54, 6.37], "O37": [8.85, 0.19, 4.01], "O40": [9.95, 9.29, 2.44], "O46": [1.89, 8.54, 10.46], "O50": [7.94, 9.48, 0.61], "O55": [6.21, 9.69, 6.78], "O56": [5.27, 0.69, 5.07], "Sr67": [8.36, 6.93, 3.07], "Sr68": [1.65, 6.62, 1.99], "Sr71": [2.28, 6.13, 9.98], "Sr78": [8.17, 4.04, 5.25], "Sr81": [4.79, 2.67, 3.68], "Ti96": [5.31, 0.95, 6.95], "Ti100": [7.15, 0.84, 4.53], "Zr105": [8.37, 10.62, 2.29]}}, {"charge": "0", "unpaired_electrons": 0, "lowest_of_the_charges_tried_at_fermi_levels": "above 0.95 eV and below 4.20 eV", "formation_energy_in_r2scan_ev": 0.02, "bonds_of_the_added_Zr": "O at 1.94, O at 1.97, O at 2.06, O at 2.08, O at 2.10 Å", "unpaired_electrons_tried_in_either_method": [0], "starts": {"HSE06": 1, "r²SCAN": 8}, "largest_force_ev_per_angstrom": 0.015, "relaxed_positions_of_atoms_that_moved_over_0.15_angstrom": {"O2": [4.43, 2.42, 7.33], "O4": [6.57, 11.06, 2.95], "O20": [0.51, 8.15, 3.65], "O28": [7.63, 8.82, 4.58], "O34": [7.35, 1.52, 6.38], "O37": [8.85, 0.17, 3.99], "O40": [9.88, 9.26, 2.32], "O50": [7.92, 9.6, 0.52], "O55": [6.23, 9.68, 6.79], "O56": [5.28, 0.69, 5.07], "Sr67": [8.36, 6.92, 3.09], "Sr78": [8.17, 4.03, 5.26], "Sr81": [4.8, 2.64, 3.65], "Ti96": [5.32, 0.94, 6.96], "Ti100": [7.16, 0.82, 4.53], "Zr105": [8.37, 10.66, 2.24]}}, {"charge": "−1", "unpaired_electrons": 1, "carriers": "some trapped elsewhere in the film", "lowest_of_the_charges_tried_at_fermi_levels": "above 4.20 eV", "formation_energy_in_r2scan_ev": 3.58, "correction_included_in_hse06_ev": 0.03, "bonds_of_the_added_Zr": "O at 1.94, O at 1.96, O at 2.06, O at 2.07, O at 2.10 Å", "atoms_with_most_spin": [{"atom": "Ti91", "spin": 0.82, "from_the_added_atom_angstrom": 5.9, "bonds": "O at 1.82, O at 2.04, O at 2.05, O at 2.09, O at 2.21, O at 2.27 Å"}], "other_minima": [{"uncorrected_energy_over_this_in_hse06_ev": 0.2, "unpaired_electrons": 1}], "unpaired_electrons_tried_in_either_method": [1], "starts": {"HSE06": 2, "r²SCAN": 8}, "largest_force_ev_per_angstrom": 0.019, "relaxed_positions_of_atoms_that_moved_over_0.15_angstrom": {"O2": [4.48, 2.42, 7.28], "O4": [6.59, 11.03, 2.92], "O8": [5.71, 4.74, 3.73], "O20": [0.52, 8.16, 3.65], "O28": [7.65, 8.88, 4.59], "O29": [3.91, 6.73, 3.84], "O34": [7.38, 1.48, 6.37], "O35": [4.26, 1.87, 1.43], "O37": [8.89, 0.15, 3.96], "O40": [9.88, 9.25, 2.29], "O50": [7.92, 9.62, 0.49], "O54": [3.95, 8.31, 8.22], "O56": [5.31, 0.67, 5.05], "Sr64": [5.16, 9.07, 3.62], "Sr68": [1.7, 6.69, 2.06], "Sr81": [4.82, 2.59, 3.6], "Ti87": [4.39, 9.36, 6.85], "Ti96": [5.34, 0.92, 6.94], "Ti100": [7.19, 0.79, 4.53], "Zr105": [8.38, 10.67, 2.21]}}]}